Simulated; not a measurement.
{"formula": "K3PrTb2Se6", "space_group": "C2/m", "property": "refractive index and optical absorption", "method": {"name": "r²SCAN+rVV10 by independent particles, moved to HSE06's gap, without excitons, local fields, phonons or spin–orbit coupling", "program": "our DFT code", "known_error": "We have no test with 4f electrons held in the core, and in our tests on 54 other crystals with direct gaps over 1.2 eV, it missed the refractive index measured below the gap by 3% on average."}, "notes": ["The 4f electrons of Pr and Tb are held in the core, so every transition from or to them is missing, and the real crystal can absorb light below these onsets.", "The onsets share the error of HSE06's gap. In our tests on six semiconductors with 4f electrons in the core, HSE06's gap was narrower than the measured one, mostly an edge of absorption, by 0.35 eV on average and by up to 0.6.", "Coordinates of k are in the reciprocal axes of the conventional cell.", "The remaining notes are on the crystal's structure and ground state.", "Pr and Tb are calculated as trivalent, with their 4f electrons held in the core, so those moments and levels are left out. Their PAW files are pslibrary's, regenerated with an added f projector that was set by agreement with VASP.", "The gap in r²SCAN+rVV10 is usually too narrow, but the 4f levels that are left out, above all Pr's and Tb's, can really lie inside a wide gap, and make the real one narrower still."], "structure": {"cell": {"a": 7.344, "b": 12.72, "c": 7.95, "beta": 107.95}, "sites": [["K", "2a", 0, 0, 0], ["K", "4g", 0, 0.3353, 0], ["Pr", "2d", 0, 0.5, 0.5], ["Tb", "4h", 0, 0.167, 0.5], ["Se", "4i", 0.2277, 0, 0.7105], ["Se", "8j", 0.2416, 0.3288, 0.7111]], "relaxed_in": "r²SCAN+rVV10", "starting_structure": "a calculated one from the Alexandria database"}, "values": {"refractive_index_at_long_wavelengths": 2.29, "electronic_permittivity": 5.23, "refractive_index_at_589_nm": 2.44, "refractive_index_at_589_nm_by_polarisation": {"perpendicular to the ab plane": 2.32, "along b": 2.5, "along a": 2.5}, "birefringence_at_long_wavelengths": 0.134, "birefringence_at_589_nm": 0.186, "abbe_number": 10, "onset_of_direct_absorption_at_1_per_μm_eV": 3.34, "onset_above_band_gap_eV": 0.68, "onset_of_direct_absorption_at_10_per_μm_eV": 3.48, "direct_absorption_at_589_nm_per_μm": 0, "efficiency_of_an_ideal_solar_cell_0.5_μm_thick_by_direct_absorption_percent": 1.6}, "ground_state": {"method": "r²SCAN+rVV10", "program": "our DFT code", "energy_above_hull_meV_per_atom": 3, "magnetic_order_without_4f_moments": "none"}, "notes_on_the_results": {"notes": ["Every transition is moved up by 0.51 eV, which makes the least direct gap 3.14 eV, as in HSE06. The band gap in HSE06 is 2.66 eV, and without phonons nothing is absorbed between the two.", "The transition across r²SCAN+rVV10's least direct gap, at a point near k = (0, 0.85, 0), is forbidden or nearly so: its Kane energy 2|p|²/m is under 0.01 eV. The first transition at that point whose mean Kane energy is 1 eV or more lies 0.40 eV higher.", "Some polarisation reaches 1 per μm at 3.33 eV, and at 3.44 eV all of them do, a spread of 0.11 eV. The first polarisation lies at 3° from a and the last nearly perpendicular to the ab plane, 85° apart.", "Up to 10 eV, the mean ε₂, smoothed by 0.1 eV, has peaks of 9.0 at 4.0 eV, 8.2 at 6.8 eV and 8.2 at 7.5 eV.", "Sunlight (AM1.5G) offers 4.4 mA/cm² above the band gap of 2.66 eV, of which a film 500 nm thick on a mirror, with no reflection at its front, absorbs 0.8 by direct transitions. With only the radiative loss of a perfect absorber with that gap, a film's efficiency would be 1.6%. With so indirect a gap a real film also absorbs with a phonon's help, as silicon does, and could be far more efficient."]}, "run_times": {"this_property": ["Our DFT code, HSE06 single point with band energies (12 atoms, 3×3×3 k-mesh, bands at 7 k-points): 3.8 min on 16 vCPUs (Intel Xeon).", "Our DFT code, r²SCAN+rVV10 single point with independent-particle optics (12 atoms, 48 k-points, 156 bands, k·p interpolation between the k-points): 2.7 min on 4 vCPUs (Intel Xeon).", "Our DFT code, r²SCAN+rVV10 single point with independent-particle optics (12 atoms, 48 k-points, 1 k-point for the optics, 42 empty bands): 65 s on 4 vCPUs (Intel Xeon).", "Together these used 76 vCPU-minutes."]}}